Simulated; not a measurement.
{"material": "ZrO2 with Sc on 6.25% of the cation sites and compensating vacancies on 1.56% of the O sites, as a (001) film at 0% biaxial strain", "series": ["Fluorite oxides with 2 Sc on cation sites and 1 anion vacancy, in a cell of 32 formula units, as a (001) film at 0% strain: the host changes", "ZrO2 with 2 X on cation sites and 1 anion vacancy, in a cell of 32 formula units, as a (001) film at 0% strain: the element X changes", "ZrO2 with 2n Sc on cation sites and n anion vacancies, in a cell of 32 formula units, as a (001) film at 0% strain: the number n changes", "ZrO2 with 2 Sc on cation sites and 1 anion vacancy, in a cell of 32 formula units, as a (001) film: the strain changes"], "method": "Plane-wave PAW DFT in our DFT code, with static nuclei, in a neutral periodic cell of 32 formula units, Zr30Sc2O63. Structures were searched with the learned potential PET-MAD, which also proposed the steps, and relaxed on r²SCAN+rVV10's forces at the k-point (¼, ¼, ¼). Values in r²SCAN, PBEsol and LDA are each relaxed again in that functional, on its own lattice, and HSE06's are single points on the r²SCAN+rVV10 structures. Energies, gaps and charges are taken on four k-points that include Γ, after a search for lower electronic states, which also tries spin in the main method, and in the others if the gap is narrow. A gap is between the last filled and the first empty level there, a defect's included. The smooth cutoff is centred at 570 eV, or 510 eV in HSE06. The film is a bulk cell with no surfaces, whose plane is held at this strain from the same composition's stress-free polar phase (positive is tensile). It can stretch and shear out of that plane. The polar phase's long axis is a, its polar and spacer layers alternate along b, and its polar axis is c. Space groups are those of the pure oxides. Each phase was tested for a plateau by relaxing its atoms further, towards 0.001 eV/Å, and then its cell if they moved, and any fall of over 0.5 meV per formula unit was kept. The cations are in one fixed quasi-random arrangement. Coordinations are Hoppe's effective ones, with their weighted bond lengths. PET-MAD tried each compensating vacancy or guest anion on each site in turn, separately in each stress-free phase. The search for the tetragonal phase leans against forms in which Hf and Zr lose their eighth bond, and of two searches for a sevenfold phase, one that keeps it whole is preferred to one that half collapses. Each rival phase is clamped to the same plane, in the lowest of the orientations that fit it best. The polar phase has the film's named orientation, and is listed again in its own lowest one, which is the fair match for its rivals. Lattices are in the first one's axes. The orientations that are tried follow the pure phase's shape and symmetry, so with dopants or vacancies an untried one can lie lower. The other methods keep the main one's orientations, which needn't be their lowest, as the functionals differ in how far they favour a denser one. A phase that wasn't found may last in an orientation that fits less well. Two cells' levels are lined up by the mean electrostatic potential at their O atoms. There is no vibrational, surface or interface energy.", "known_errors": ["The checks against measurements give mean differences, for r²SCAN+rVV10 unless another method is named. Our marks were set beforehand. A value's is in brackets, and changes between compositions or stresses have to be within 50% of their size, with 80% going the right way.", "The polar phase's lattice constants, against measured ones of HfO2 with Ce, Y or Zr and of ZrO2: 0.6% off on 16 values (mark 1%). This met our marks.", "The HSE06 gap, against a film of Hf0.5Zr0.5O2: 6% too high on 1 value (mark 10%). This met our marks.", "The tetragonal phase's energy over the monoclinic's at 0 K, against the heats of that change in hot HfO2 and ZrO2: 28% too high on 2 values (mark 30%); the change is 98% off. This missed our marks.", "Whether the dopants with which one lab found a high remanent polarisation (Y, La, Sr, Ba, Nd, Sm and Er) favour polar over monoclinic HfO2, at 6.25%, more than those with a low one (Al, Ga, In, Mg, Co and Ni): 42 of 42 pairs go the right way. This met our marks. The order within either group wasn't tested.", "Which way HfO2's phases move with more Y, Sr, Ba, Mg or Ce, against experiment: 5 of 6 go the right way. This met our marks. The wrong one is Mg's.", "Other dopants weren't checked, nor the effects of vacancies or strain.", "VASP's r²SCAN+rVV10 differs by 6% on 23 energies (of 36 meV per formula unit on average).", "In undoped crystals, on 33 energies (of 47 meV per formula unit on average), the differences from the RPA are 6% for r²SCAN+rVV10, 33% for r²SCAN, 13% for PBEsol, 35% for LDA and 50% for HSE06.", "A doped cell's stress-free phases are searched twice, the second time harder. So a lower form may remain.", "Another quasi-random arrangement of the dopants changed 84 energies between phases by 24% on average, and 28 meV per formula unit at most."], "energy_over_the_polar_phase_meV_per_formula_unit": {"monoclinic (P2₁/c)": {"r²SCAN+rVV10": -29.8, "r²SCAN": -42.9, "PBEsol": -46.0, "LDA": -34.3, "HSE06": -53.2, "methods_agree_on_the_sign": "yes"}, "antipolar orthorhombic (Pbca)": {"r²SCAN+rVV10": -8.9, "r²SCAN": -5.1, "PBEsol": -6.8, "LDA": -9.0, "HSE06": -2.8, "methods_agree_on_the_sign": "yes"}, "tetragonal (P4₂/nmc)": {"r²SCAN+rVV10": 17.9, "r²SCAN": 22.1, "PBEsol": 19.3, "LDA": 6.2, "HSE06": 24.7, "methods_agree_on_the_sign": "yes"}, "best-oriented polar": {"r²SCAN+rVV10": 0.0, "r²SCAN": 0.0, "PBEsol": 0.0, "LDA": 0.0, "HSE06": 0.0, "methods_agree_on_the_sign": "too close to tell"}}, "lowest_of_these": {"r²SCAN+rVV10": "monoclinic", "r²SCAN": "monoclinic", "PBEsol": "monoclinic", "LDA": "monoclinic", "HSE06": "monoclinic"}, "changes": {"from": "ZrO2 with Sc on 6.25% of the cation sites and compensating vacancies on 1.56% of the O sites, stress-free", "the monoclinic (P2₁/c) phase's energy over that of the polar phase in the film's named orientation, in meV per formula unit": {"r²SCAN+rVV10": 5.4, "r²SCAN": 7.9, "PBEsol": 6.3, "LDA": 5.1, "HSE06": 10.6, "methods_agree_on_the_sign": "yes"}, "the antipolar orthorhombic (Pbca) phase's energy over that of the polar phase in the film's named orientation, in meV per formula unit": {"r²SCAN+rVV10": 1.2, "r²SCAN": 1.5, "PBEsol": 1.0, "LDA": 0.6, "HSE06": 1.3, "methods_agree_on_the_sign": "too close to tell"}, "the tetragonal (P4₂/nmc) phase's energy over that of the polar phase in the film's named orientation, in meV per formula unit": {"r²SCAN+rVV10": 8.2, "r²SCAN": 6.3, "PBEsol": 9.3, "LDA": 15.1, "HSE06": 7.9, "methods_agree_on_the_sign": "yes"}, "the polar phase's gap, in eV": {"r²SCAN+rVV10": 0.0, "r²SCAN": 0.0, "PBEsol": -0.01, "LDA": 0.0, "HSE06": 0.0, "methods_agree_on_the_sign": "too close to tell"}, "the polar phase's last filled and first empty levels, in eV": {"HSE06": [0.0, 0.0]}}, "phases": {"polar orthorhombic (Pca2₁)": {"search": "PET-MAD relaxed 17 starts, of which 17 kept this phase, and r²SCAN+rVV10 refined 1.", "r²SCAN+rVV10": {"a_b_c_A": [5.26, 5.06, 5.094], "angles_deg": [89.9, 89.8, 90.0], "volume_per_cation_site_A3": 33.89, "by_element": {"Sc": {"coordination": 6.2, "bond_A": 2.139, "bader_charge_e": 2.12}, "Zr": {"coordination": 6.7, "bond_A": 2.143, "bader_charge_e": 2.69}, "O": {"coordination": 3.4, "bond_A": 2.142, "bader_charge_e": -1.35}}, "mean_anion_shifts_from_fluorite_A": {"tetragonal_along_a": 0.344, "polar_along_c": 0.272, "antipolar_along_c": 0.266}, "mean_stress_in_the_plane_GPa": 0.0, "rms_shift_from_the_pure_phase_A": 0.08}, "r²SCAN": {"a_b_c_A": [5.276, 5.071, 5.107], "angles_deg": [89.9, 89.8, 90.0]}, "PBEsol": {"a_b_c_A": [5.246, 5.05, 5.081], "angles_deg": [89.8, 89.8, 90.0]}, "LDA": {"a_b_c_A": [5.201, 5.015, 5.041], "angles_deg": [89.9, 89.8, 90.0]}, "gap_eV": {"r²SCAN+rVV10": 3.79, "r²SCAN": 3.86, "PBEsol": 3.4, "LDA": 3.37, "HSE06": 4.92}, "lowest_sites_found": [{"what": "anion vacancy", "bonded_sites": ["Sc", "Zr", "Zr"], "nearest_dopant_A": 2.0}]}, "monoclinic (P2₁/c)": {"search": "PET-MAD relaxed 20 starts, of which 20 kept this phase, and r²SCAN+rVV10 refined 1.", "r²SCAN+rVV10": {"a_b_c_A": [5.26, 5.06, 5.286], "angles_deg": [81.4, 90.0, 90.0], "volume_per_cation_site_A3": 34.78, "by_element": {"Sc": {"coordination": 6.2, "bond_A": 2.128, "bader_charge_e": 2.11}, "Zr": {"coordination": 6.6, "bond_A": 2.137, "bader_charge_e": 2.68}, "O": {"coordination": 3.4, "bond_A": 2.137, "bader_charge_e": -1.34}}, "mean_stress_in_the_plane_GPa": -0.9}, "r²SCAN": {"a_b_c_A": [5.276, 5.071, 5.315], "angles_deg": [81.2, 90.0, 90.0]}, "PBEsol": {"a_b_c_A": [5.246, 5.05, 5.288], "angles_deg": [81.0, 90.0, 90.0]}, "LDA": {"a_b_c_A": [5.201, 5.015, 5.241], "angles_deg": [81.0, 90.0, 90.0]}, "gap_eV": {"r²SCAN+rVV10": 3.89, "r²SCAN": 3.94, "PBEsol": 3.49, "LDA": 3.45, "HSE06": 5.01}, "last_filled_and_first_empty_levels'_shifts_from_the_polar_phase_eV": {"HSE06": [-0.09, -0.01]}, "lowest_sites_found": [{"what": "anion vacancy", "bonded_sites": ["Sc", "Zr", "Zr"], "nearest_dopant_A": 2.0}]}, "antipolar orthorhombic (Pbca)": {"search": "PET-MAD relaxed 18 starts, of which 18 kept this phase, and r²SCAN+rVV10 refined 2.", "r²SCAN+rVV10": {"a_b_c_A": [5.26, 5.06, 5.041], "angles_deg": [89.9, 90.4, 90.0], "volume_per_cation_site_A3": 33.55, "by_element": {"Sc": {"coordination": 6.3, "bond_A": 2.141, "bader_charge_e": 2.11}, "Zr": {"coordination": 6.8, "bond_A": 2.144, "bader_charge_e": 2.69}, "O": {"coordination": 3.4, "bond_A": 2.142, "bader_charge_e": -1.35}}, "mean_stress_in_the_plane_GPa": -1.0}, "r²SCAN": {"a_b_c_A": [5.276, 5.071, 5.053], "angles_deg": [89.9, 90.4, 90.0]}, "PBEsol": {"a_b_c_A": [5.246, 5.05, 5.031], "angles_deg": [89.9, 90.4, 90.0]}, "LDA": {"a_b_c_A": [5.201, 5.015, 4.996], "angles_deg": [89.9, 90.3, 90.0]}, "gap_eV": {"r²SCAN+rVV10": 3.84, "r²SCAN": 3.92, "PBEsol": 3.46, "LDA": 3.43, "HSE06": 4.98}, "last_filled_and_first_empty_levels'_shifts_from_the_polar_phase_eV": {"HSE06": [-0.11, -0.05]}, "lowest_sites_found": [{"what": "anion vacancy", "bonded_sites": ["Sc", "Zr", "Zr"], "nearest_dopant_A": 2.0}]}, "tetragonal (P4₂/nmc)": {"search": "PET-MAD relaxed 17 starts, of which 17 kept this phase, and r²SCAN+rVV10 refined 1.", "r²SCAN+rVV10": {"a_b_c_A": [5.26, 5.06, 5.073], "angles_deg": [89.8, 89.9, 90.0], "volume_per_cation_site_A3": 33.76, "by_element": {"Sc": {"coordination": 5.9, "bond_A": 2.133, "bader_charge_e": 2.12}, "Zr": {"coordination": 6.5, "bond_A": 2.15, "bader_charge_e": 2.69}, "O": {"coordination": 3.3, "bond_A": 2.149, "bader_charge_e": -1.35}}, "mean_stress_in_the_plane_GPa": 1.8, "rms_shift_from_the_pure_phase_A": 0.09, "share_of_Hf_and_Zr_with_eight_bonds_of_those_that_vacancies_allow": 1}, "r²SCAN": {"a_b_c_A": [5.276, 5.071, 5.086], "angles_deg": [89.8, 89.9, 90.0]}, "PBEsol": {"a_b_c_A": [5.246, 5.05, 5.059], "angles_deg": [89.8, 89.9, 90.0]}, "LDA": {"a_b_c_A": [5.201, 5.015, 5.015], "angles_deg": [89.8, 89.9, 90.0]}, "gap_eV": {"r²SCAN+rVV10": 4.37, "r²SCAN": 4.4, "PBEsol": 3.93, "LDA": 3.93, "HSE06": 5.49}, "last_filled_and_first_empty_levels'_shifts_from_the_polar_phase_eV": {"HSE06": [-0.14, 0.43]}, "lowest_sites_found": [{"what": "anion vacancy", "bonded_sites": ["Sc", "Zr", "Zr", "Zr"], "nearest_dopant_A": 2.1}]}, "best-oriented polar": {"search": "PET-MAD relaxed 18 starts, of which 18 kept this phase, and r²SCAN+rVV10 refined 2.", "r²SCAN+rVV10": {"a_b_c_A": [5.26, 5.06, 5.094], "angles_deg": [89.9, 89.8, 90.0], "volume_per_cation_site_A3": 33.89, "by_element": {"Sc": {"coordination": 6.2, "bond_A": 2.139, "bader_charge_e": 2.12}, "Zr": {"coordination": 6.7, "bond_A": 2.143, "bader_charge_e": 2.69}, "O": {"coordination": 3.4, "bond_A": 2.142, "bader_charge_e": -1.35}}, "mean_stress_in_the_plane_GPa": 0.0}, "r²SCAN": {"a_b_c_A": [5.276, 5.071, 5.107], "angles_deg": [89.9, 89.8, 90.0]}, "PBEsol": {"a_b_c_A": [5.246, 5.05, 5.081], "angles_deg": [89.8, 89.8, 90.0]}, "LDA": {"a_b_c_A": [5.201, 5.015, 5.041], "angles_deg": [89.9, 89.8, 90.0]}, "gap_eV": {"r²SCAN+rVV10": 3.79, "r²SCAN": 3.86, "PBEsol": 3.4, "LDA": 3.37, "HSE06": 4.92}, "last_filled_and_first_empty_levels'_shifts_from_the_polar_phase_eV": {"HSE06": [0.0, 0.0]}}, "non-polar orthorhombic (Pbcn)": {"not_found": "It wasn't found without stress, so it wasn't tried as a film."}}, "r²SCAN+rVV10_structure_of_the_polar_phase": {"cell_A": [[10.521, 0.0, 0.0], [0.0, 10.12, 0.0], [0.039, 0.026, 10.187]], "fractional_positions": {"Sc": "0.0156 0.0051 0.0027; 0.2238 0.5294 0.2610", "Zr": "0.0161 0.0092 0.4970; 0.9868 0.2423 0.2452; 0.9838 0.2399 0.7497; 0.0184 0.5077 0.0024; 0.0154 0.5076 0.5014; 0.9834 0.7444 0.2479; 0.9839 0.7425 0.7529; 0.2338 0.0115 0.2493; 0.2315 0.0051 0.7474; 0.2566 0.2324 0.9831; 0.2645 0.2432 0.4995; 0.2344 0.5083 0.7483; 0.2633 0.7422 0.9989; 0.2651 0.7436 0.5017; 0.5145 0.0078 0.0042; 0.5157 0.0044 0.5034; 0.5017 0.2354 0.2599; 0.4861 0.2409 0.7506; 0.5122 0.5086 0.9980; 0.5130 0.5102 0.4975; 0.4822 0.7399 0.2483; 0.4851 0.7407 0.7506; 0.7405 0.0060 0.2499; 0.7354 0.0085 0.7525; 0.7677 0.2404 0.9991; 0.7687 0.2419 0.5008; 0.7334 0.5103 0.2489; 0.7343 0.5083 0.7498; 0.7670 0.7409 0.9974; 0.7662 0.7414 0.5008", "O": "0.1380 0.1462 0.1229; 0.1179 0.1476 0.3731; 0.1333 0.1433 0.6229; 0.1165 0.1425 0.8705; 0.0874 0.4034 0.1750; 0.1824 0.4116 0.4321; 0.0666 0.4087 0.6798; 0.1840 0.4077 0.9268; 0.1282 0.6523 0.1259; 0.1136 0.6487 0.3776; 0.1347 0.6438 0.6265; 0.1156 0.6405 0.8758; 0.0665 0.9139 0.1872; 0.1862 0.9135 0.4304; 0.0666 0.9076 0.6753; 0.1819 0.9065 0.9254; 0.3828 0.1385 0.1272; 0.3699 0.1069 0.3752; 0.3852 0.1075 0.6254; 0.3654 0.1003 0.8745; 0.4258 0.3467 0.4151; 0.3174 0.3395 0.6789; 0.4267 0.3410 0.9311; 0.3786 0.6017 0.1266; 0.3649 0.6120 0.3770; 0.3843 0.6056 0.6257; 0.3652 0.6072 0.8745; 0.3200 0.8481 0.1742; 0.4343 0.8408 0.4296; 0.3185 0.8400 0.6794; 0.4350 0.8397 0.9316; 0.6397 0.1423 0.1289; 0.6214 0.1399 0.3805; 0.6357 0.1441 0.6284; 0.6128 0.1433 0.8794; 0.5569 0.4071 0.1768; 0.6774 0.4037 0.4232; 0.5660 0.4077 0.6755; 0.6800 0.4073 0.9275; 0.6309 0.6433 0.1248; 0.6147 0.6432 0.3745; 0.6334 0.6423 0.6242; 0.6164 0.6436 0.8744; 0.5640 0.9144 0.1847; 0.6850 0.9086 0.4315; 0.5665 0.9091 0.6814; 0.6805 0.9107 0.9334; 0.8859 0.1074 0.1251; 0.8686 0.1071 0.3748; 0.8848 0.1053 0.6244; 0.8631 0.1094 0.8731; 0.8197 0.3443 0.1781; 0.9327 0.3421 0.4266; 0.8177 0.3419 0.6772; 0.9345 0.3408 0.9302; 0.8829 0.6039 0.1256; 0.8637 0.6053 0.3752; 0.8844 0.6070 0.6264; 0.8655 0.6033 0.8756; 0.8144 0.8375 0.1794; 0.9328 0.8412 0.4298; 0.8152 0.8396 0.6819; 0.9307 0.8391 0.9296"}}, "run_times": ["one phase's search with PET-MAD, and its r²SCAN+rVV10 relaxations in our DFT code, 10 runs (95 atoms): 505 to 3,113 s each on 4 vCPUs (AMD EPYC).", "tighter r²SCAN+rVV10 relaxations of the phases in our DFT code, 6 runs (95 atoms): 48 to 184 s each on 8 vCPUs (AMD EPYC, Intel Xeon).", "one phase's r²SCAN+rVV10 relaxations in our DFT code as a clamped film, with starts and steps from PET-MAD, 5 runs (95 atoms): 224 to 290 s each on 4 vCPUs (AMD EPYC).", "r²SCAN+rVV10 single points in our DFT code, with a search for lower electronic states and Bader charges (95 atoms): 840 s on 8 vCPUs (AMD EPYC).", "the phases, bands and saddle relaxed again in r²SCAN, in our DFT code, with steps from PET-MAD (95 atoms): 2,121 s on 8 vCPUs (AMD EPYC).", "tighter r²SCAN relaxations of the phases in our DFT code (95 atoms): 554 s on 8 vCPUs (Intel Xeon).", "r²SCAN single points in our DFT code, with a search for lower electronic states (95 atoms): 892 s on 8 vCPUs (Intel Xeon).", "the phases, bands and saddle relaxed again in PBEsol, in our DFT code, with steps from PET-MAD (95 atoms): 2,102 s on 8 vCPUs (Intel Xeon).", "tighter PBEsol relaxations of the phases in our DFT code (95 atoms): 375 s on 8 vCPUs (Intel Xeon).", "PBEsol single points in our DFT code, with a search for lower electronic states (95 atoms): 332 s on 8 vCPUs (Intel Xeon).", "the phases, bands and saddle relaxed again in LDA, in our DFT code, with steps from PET-MAD (95 atoms): 2,267 s on 8 vCPUs (Intel Xeon).", "tighter LDA relaxations of the phases in our DFT code (95 atoms): 210 s on 8 vCPUs (Intel Xeon).", "LDA single points in our DFT code, with a search for lower electronic states (95 atoms): 306 s on 8 vCPUs (Intel Xeon).", "HSE06 single points in our DFT code, with a search for lower electronic states (95 atoms): 3,025 s on 16 vCPUs (Intel Xeon)."]}